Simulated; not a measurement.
{"formula": "Ba3ZnIn", "space_group": "Cmcm", "property": "magnetic ground state among collinear orders", "method": {"name": "r²SCAN+rVV10", "program": "dft", "known_error": "On metals with no moment on V to Ni or in an f shell in our tests, it told rightly whether a magnet has a net moment or is an antiferromagnet in 4 of 7, gave moments to 7 of 18 that have no magnetic order, and made weak magnets' moments several times too large. Its competing phases and elements may have used any of our builds. Put on one zero, their energies agreed within 0.13 meV per atom in nine of ten, but about one magnetic run in fifty ended in another state."}, "structure": {"cell": {"a": 5.942, "b": 23.329, "c": 5.938}, "sites": [["Ba", "4c", 0, 0.0781, 0.25], ["Ba", "4c", 0, 0.2493, 0.25], ["Ba", "4c", 0, 0.4196, 0.25], ["Zn", "4c", 0, 0.6599, 0.25], ["In", "4c", 0, 0.8395, 0.25]], "relaxed_in": "r²SCAN+rVV10", "starting_structure": "a calculated one from the Alexandria database"}, "values": {"magnetic_order": "none", "kind_of_order_is_decided_in_this_method": true, "net_moment_μB_per_formula_unit": 0.0}, "ground_state": {"method": "r²SCAN+rVV10", "program": "dft", "energy_above_hull_meV_per_atom": 37}, "notes_on_the_results": {"notes": ["Weak moments appear on a coarse mesh of k-points, but not on the finest."]}}